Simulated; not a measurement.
{"series": "A surface atom desorbs with its end groups (the surface: Si(111), with one X on each top Si atom; the site: 1; the atom's end groups: X₂; the atom's bonds to the solid: 2; the earlier steps: 1 × X₂; what leaves with it: X₂)", "what_changes": "the halogen X", "about": "These values are gathered from the members' own records, and the series may have further members that aren't given here. A pair of members is compared in the methods that have both. The methods disagree on it if two put it in opposite orders, each by more than any stated margin, and it's otherwise too close to tell if one is within that margin. Signs are counted likewise. A percentage is null where the mean size is within the margin. Agreement between methods doesn't show that they're right.", "quantities": [{"quantity": "the barrier from the lowest earlier minimum on the surface to the saddle, in eV", "methods_and_checks": ["Plane-wave PAW DFT on slabs in the DFT code, with no zero-point terms. A learned potential proposed the structures, r²SCAN+rVV10 converged them, and any other method is a single point on those. Against seven measured activation energies of eliminations from silanes, halodisilanes and germanes in the gas, r²SCAN+rVV10 with zero-point terms was off by 0.18 eV on average (8%), and missed our mark on the changes between like reactions (0.28 eV off, or about 100% of their mean size). On those molecules ωB97M-V (7%) and CCSD(T) (5%) met our marks. Taking SiF₂, SiCl₂, GeCl₂ or GeBr₂ out of a whole dimer on a perfect (100) terrace needed about twice the energy that their measured desorption temperatures imply (2.1 eV or 93% more, for an assumed prefactor of 10¹⁴ per second), which missed our mark, so a real face probably loses them by another route. RPBE has no dispersion term, so can put a state that dispersion binds, as it does a large adsorbed molecule, far too high. The methods' agreement is therefore also counted without it."], "members": [{"member": "F", "note": "Its own record lists a doubt. In the surface before the step F74 lies 1.7 Å under Si46, where it may not get directly from the gas.", "r²SCAN+rVV10": 2.5, "HSE06-D3(BJ)": 2.41, "rev-vdW-DF2": 2.05, "RPBE": 1.79}, {"member": "Cl", "note": "Its own record lists a doubt. One of its states has partly filled levels, and so no true spin state. In the surface before the step Cl74 lies 2.2 Å under Si46, where it may not get directly from the gas. Its layer is crowded, and the value includes that strain or its relief.", "r²SCAN+rVV10": 1.02, "HSE06-D3(BJ)": 1.24, "rev-vdW-DF2": 0.78, "RPBE": 0.52}], "agreement": {"margin": 0.03, "all methods but RPBE": {"on_each_member's_sign": {"agree": 2, "disagree": 0}, "on_each_pair's_order": {"agree": 1, "disagree": 0}}, "all methods": {"on_each_member's_sign": {"agree": 2, "disagree": 0}, "on_each_pair's_order": {"agree": 1, "disagree": 0}}, "HSE06-D3(BJ) against r²SCAN+rVV10": {"on_each_member's_sign": {"agree": 2, "disagree": 0}, "on_each_pair's_order": {"agree": 1, "disagree": 0}, "mean_difference": 0.065, "mean_absolute_difference_as_percent_of_the_mean_size": 8.8, "mean_absolute_difference_in_changes_between_members_as_percent_of_their_mean_size": 20.9}, "rev-vdW-DF2 against r²SCAN+rVV10": {"on_each_member's_sign": {"agree": 2, "disagree": 0}, "on_each_pair's_order": {"agree": 1, "disagree": 0}, "mean_difference": -0.345, "mean_absolute_difference_as_percent_of_the_mean_size": 19.6, "mean_absolute_difference_in_changes_between_members_as_percent_of_their_mean_size": 14.2}, "RPBE against r²SCAN+rVV10": {"on_each_member's_sign": {"agree": 2, "disagree": 0}, "on_each_pair's_order": {"agree": 1, "disagree": 0}, "mean_difference": -0.605, "mean_absolute_difference_as_percent_of_the_mean_size": 34.4, "mean_absolute_difference_in_changes_between_members_as_percent_of_their_mean_size": 14.2}}}, {"quantity": "the largest rise on the whole way from the reactants to the products, any desorption included, in eV", "methods_and_checks": ["Plane-wave PAW DFT on slabs in the DFT code, with no zero-point terms. A learned potential proposed the structures, r²SCAN+rVV10 converged them, and any other method is a single point on those. Against seven measured activation energies of eliminations from silanes, halodisilanes and germanes in the gas, r²SCAN+rVV10 with zero-point terms was off by 0.18 eV on average (8%), and missed our mark on the changes between like reactions (0.28 eV off, or about 100% of their mean size). On those molecules ωB97M-V (7%) and CCSD(T) (5%) met our marks. Taking SiF₂, SiCl₂, GeCl₂ or GeBr₂ out of a whole dimer on a perfect (100) terrace needed about twice the energy that their measured desorption temperatures imply (2.1 eV or 93% more, for an assumed prefactor of 10¹⁴ per second), which missed our mark, so a real face probably loses them by another route. RPBE has no dispersion term, so can put a state that dispersion binds, as it does a large adsorbed molecule, far too high. The methods' agreement is therefore also counted without it."], "members": [{"member": "F", "note": "Its own record lists a doubt. In the surface before the step F74 lies 1.7 Å under Si46, where it may not get directly from the gas.", "r²SCAN+rVV10": 2.76, "HSE06-D3(BJ)": 2.66, "rev-vdW-DF2": 2.1, "RPBE": 1.79}, {"member": "Cl", "note": "Its own record lists a doubt. One of its states has partly filled levels, and so no true spin state. In the surface before the step Cl74 lies 2.2 Å under Si46, where it may not get directly from the gas. Its layer is crowded, and the value includes that strain or its relief.", "r²SCAN+rVV10": 1.02, "HSE06-D3(BJ)": 1.24, "rev-vdW-DF2": 0.78, "RPBE": 0.52}], "agreement": {"margin": 0.03, "all methods but RPBE": {"on_each_member's_sign": {"agree": 2, "disagree": 0}, "on_each_pair's_order": {"agree": 1, "disagree": 0}}, "all methods": {"on_each_member's_sign": {"agree": 2, "disagree": 0}, "on_each_pair's_order": {"agree": 1, "disagree": 0}}, "HSE06-D3(BJ) against r²SCAN+rVV10": {"on_each_member's_sign": {"agree": 2, "disagree": 0}, "on_each_pair's_order": {"agree": 1, "disagree": 0}, "mean_difference": 0.06, "mean_absolute_difference_as_percent_of_the_mean_size": 8.5, "mean_absolute_difference_in_changes_between_members_as_percent_of_their_mean_size": 18.4}, "rev-vdW-DF2 against r²SCAN+rVV10": {"on_each_member's_sign": {"agree": 2, "disagree": 0}, "on_each_pair's_order": {"agree": 1, "disagree": 0}, "mean_difference": -0.45, "mean_absolute_difference_as_percent_of_the_mean_size": 23.8, "mean_absolute_difference_in_changes_between_members_as_percent_of_their_mean_size": 24.1}, "RPBE against r²SCAN+rVV10": {"on_each_member's_sign": {"agree": 2, "disagree": 0}, "on_each_pair's_order": {"agree": 1, "disagree": 0}, "mean_difference": -0.735, "mean_absolute_difference_as_percent_of_the_mean_size": 38.9, "mean_absolute_difference_in_changes_between_members_as_percent_of_their_mean_size": 27.0}}}, {"quantity": "the reaction energy, in eV", "methods_and_checks": ["Plane-wave PAW DFT on slabs in the DFT code, with no zero-point terms. A learned potential proposed the structures, r²SCAN+rVV10 converged them, and any other method is a single point on those. Against seven measured activation energies of eliminations from silanes, halodisilanes and germanes in the gas, r²SCAN+rVV10 with zero-point terms was off by 0.18 eV on average (8%), and missed our mark on the changes between like reactions (0.28 eV off, or about 100% of their mean size). On those molecules ωB97M-V (7%) and CCSD(T) (5%) met our marks. Taking SiF₂, SiCl₂, GeCl₂ or GeBr₂ out of a whole dimer on a perfect (100) terrace needed about twice the energy that their measured desorption temperatures imply (2.1 eV or 93% more, for an assumed prefactor of 10¹⁴ per second), which missed our mark, so a real face probably loses them by another route. RPBE has no dispersion term, so can put a state that dispersion binds, as it does a large adsorbed molecule, far too high. The methods' agreement is therefore also counted without it."], "members": [{"member": "F", "note": "Its own record lists a doubt. In the surface before the step F74 lies 1.7 Å under Si46, where it may not get directly from the gas.", "r²SCAN+rVV10": 2.76, "HSE06-D3(BJ)": 2.66, "rev-vdW-DF2": 2.1, "RPBE": 1.32}, {"member": "Cl", "note": "Its own record lists a doubt. One of its states has partly filled levels, and so no true spin state. In the surface before the step Cl74 lies 2.2 Å under Si46, where it may not get directly from the gas. Its layer is crowded, and the value includes that strain or its relief.", "r²SCAN+rVV10": 0.47, "HSE06-D3(BJ)": 0.81, "rev-vdW-DF2": 0.12, "RPBE": -1.41}], "agreement": {"margin": 0.03, "all methods but RPBE": {"on_each_member's_sign": {"agree": 2, "disagree": 0}, "on_each_pair's_order": {"agree": 1, "disagree": 0}}, "all methods": {"on_each_member's_sign": {"agree": 1, "disagree": 1}, "on_each_pair's_order": {"agree": 1, "disagree": 0}}, "HSE06-D3(BJ) against r²SCAN+rVV10": {"on_each_member's_sign": {"agree": 2, "disagree": 0}, "on_each_pair's_order": {"agree": 1, "disagree": 0}, "mean_difference": 0.12, "mean_absolute_difference_as_percent_of_the_mean_size": 13.6, "mean_absolute_difference_in_changes_between_members_as_percent_of_their_mean_size": 19.2}, "rev-vdW-DF2 against r²SCAN+rVV10": {"on_each_member's_sign": {"agree": 2, "disagree": 0}, "on_each_pair's_order": {"agree": 1, "disagree": 0}, "mean_difference": -0.505, "mean_absolute_difference_as_percent_of_the_mean_size": 31.3, "mean_absolute_difference_in_changes_between_members_as_percent_of_their_mean_size": 13.5}, "RPBE against r²SCAN+rVV10": {"on_each_member's_sign": {"agree": 1, "disagree": 1}, "on_each_pair's_order": {"agree": 1, "disagree": 0}, "mean_difference": -1.66, "mean_absolute_difference_as_percent_of_the_mean_size": 102.8, "mean_absolute_difference_in_changes_between_members_as_percent_of_their_mean_size": 19.2}}}]}